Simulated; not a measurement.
{"step": "HMe-amd* → Me-amd* + H*", "abbreviations": {"HMe-amd": "N,N'-dimethylacetamidine, C4H10N2", "Me-amd": "N,N'-dimethylacetamidinate, C4H9N2"}, "face": "CoSi(100)", "about": "Part of a network of reactions for the thermal atomic layer deposition of CoSi on itself. The slab was cut from the crystal at rev-vdW-DF2's lattice (a = 4.419 Å), and is 7.5 Å thick, with its lowest 50% of atoms held and Co and Si outermost. In rev-vdW-DF2 it had the lowest surface energy, by only 1 to 3%, of 29 endings of 6 low-index faces that aren't polar, each in its smallest cell, at chemical potentials midway between those of the film's equilibria with its two neighbouring solids. In rev-vdW-DF2's tests of this slab with Cl, CO and an adatom, a finer k-mesh than the energies' moved an energy of adsorption by up to 0.008 eV (0.5%), a wider cell (where the site was the same) by 0.005 eV (0.3%), and more held layers by 0.01 eV (0.7%), where the percentages are of those energies' mean size. The clean slab has no moment in rev-vdW-DF2, but r²SCAN+rVV10 has a magnetic state that is 20 meV an atom lower, which isn't used.", "method": "Plane-wave PAW DFT in our DFT code. rev-vdW-DF2 made the structures and vibrations, from starts that learned potentials proposed, and r²SCAN+rVV10, optB88-vdW and RPBE are single points on those structures. optB88-vdW is close kin to rev-vdW-DF2, so their agreement shows little, and RPBE has no dispersion, so it binds large fragments too weakly. A star marks what is adsorbed. Each fragment is alone in its cell on a clean face, where a film that grows is crowded and rough. Energies are electronic, with no zero-point energy unless they say so. The slab is Co48Si48, with its lowest 48 atoms held, in a cell of 1.17 nm² by 25 Å, with a dipole correction. Its k-mesh is 2×2 shifted for structures and 3×3 for energies, which are extrapolated from a Gaussian smearing of 0.2 eV. Each energy had a search for lower electronic states. rev-vdW-DF2's also tested for a magnet, and the other methods have spin only where it found one. Wavenumbers are with the slab held still, so by the reduced mass the stretch of a bond to one of its atoms is too low, by up to about half where that atom is much the lighter. Reactants and products are each at their lowest found, and apart, from runs that aren't among those timed here. Free molecules and solids were relaxed in rev-vdW-DF2 too, in cells and meshes of their own, and each method has one cutoff for them and the slab. Atoms count as bonded within 1.22 times the sum of their covalent radii plus 0.1 Å, and hollows of different stacking aren't told apart.", "search": "The learned potential PET-MAD began 18 scans and 40 guesses with the bonds half made, and refined the lowest, which it also tried at 24 other places. Another learned potential climbed from 32 copies of the lowest tops. DFT tried 2 of the lowest paths, and a lower one may exist. Moves between sites and conformers are taken to be faster than the step. One calculator jumped between all these structures, which is the likely cause of any warning on its trajectory's energy.", "known_errors": ["Against 15 barriers of small molecules on Ru, Rh, Ir and NiAl, derived from measurements (three are those of functionals that match molecular beams, one of them RPBE), the mean absolute error was 0.41 eV (46% of the mean size) in rev-vdW-DF2, 0.50 (55%) in r²SCAN+rVV10, 0.35 (39%) in optB88-vdW and 0.16 (18%) in RPBE. On average rev-vdW-DF2 put the 7 from the gas 0.56 eV (77%) too low, the 5 splittings on the surface 0.29 eV (31%) too low and the 3 recombinations 0.28 eV (22%) too high. In rev-vdW-DF2, 29 differences between them of over 0.2 eV (0.87 on average) were 58% off, and 86% had the right sign. So rev-vdW-DF2 missed our pass mark (0.2 eV and 25%, with differences under 50% off and 85% right in sign). RPBE met it. Trends between faces are barely tested. No measured case had a halogen, a precursor or a large ligand, or was on Mo or a silicide.", "A random 162 steps were searched again on PET-MAD alone, about three times as hard and from another seed. In rev-vdW-DF2 its top was over 0.1 eV lower (about 14% of a typical barrier) in 24, and that much higher in 11. Only 10 of the lower ones were converged saddles that lead to the products, and those were at most 0.5 eV lower.", "As a test of the program alone, VASP made r²SCAN+rVV10 single points on the same structures for 1099 steps of smaller fragments without spin. Its barriers differed from our DFT code's by a mean 0.004 eV (0.6% of their mean size), and by at most 0.03."], "outcome": "The top is a saddle that was converged on DFT's forces, with a negative curvature along its mode. DFT relaxations from its two sides gave the structures before and after it. Those could stop at 0.05 eV/Å, so either may be a shelf and no true minimum.", "top_above_the_reactants_eV": {"rev-vdW-DF2": 0.63, "r²SCAN+rVV10": 0.66, "optB88-vdW": 0.67, "RPBE": 0.45, "range": "0.22 eV, 37% of their mean size (0.04 eV without RPBE)"}, "top_above_the_free_molecule_eV": {"rev-vdW-DF2": -1.28, "r²SCAN+rVV10": -1.5, "optB88-vdW": -1.24, "RPBE": 0.06, "range": "1.56 eV, 153% of their mean size (0.26 eV without RPBE)", "signs": "differ, but only by RPBE's"}, "reaction_energy_eV": {"rev-vdW-DF2": -0.46, "r²SCAN+rVV10": -0.48, "optB88-vdW": -0.51, "RPBE": -0.7, "range": "0.24 eV, 45% of their mean size (0.05 eV without RPBE)", "signs": "agree"}, "rates": {"about": "By transition-state theory, at kT/h over the highest in free energy of the top and the two sides, with no tunnelling, diffusion or count of equivalent paths. Where two fragments meet, a constant is per site, and is to be multiplied by both coverages. The adsorbate's atoms vibrate harmonically on a rigid slab, with imaginary modes and those under 50 cm⁻¹ raised to that, which understates the entropy of what is loosely bound.", "°C": [200, 300, 400], "forward": {"rev-vdW-DF2_zero_point_change_to_the_top_eV": -0.17, "rev-vdW-DF2_prefactor_over_the_top_at_300_°C_per_s": "6.8e+13", "log10_rate_constant_per_s": {"rev-vdW-DF2": [8.8, 9.7, 10.4], "r²SCAN+rVV10": [8.5, 9.5, 10.2], "optB88-vdW": [8.4, 9.4, 10.1], "RPBE": [10.8, 11.4, 11.8], "range": [2.4, 2.0, 1.7], "range_without_RPBE": [0.4, 0.3, 0.3]}}, "backward": {"rev-vdW-DF2_zero_point_change_to_the_top_eV": -0.04, "rev-vdW-DF2_prefactor_over_the_top_at_300_°C_per_s": "1.8e+13", "log10_rate_constant_per_s": {"rev-vdW-DF2": [2.1, 4.1, 5.5], "r²SCAN+rVV10": [1.6, 3.6, 5.1], "optB88-vdW": [1.1, 3.3, 4.8], "RPBE": [1.4, 3.5, 5.0], "range": [1.0, 0.8, 0.7], "range_without_RPBE": [1.0, 0.8, 0.7]}}, "from_the_gas": {"about": "Of an ideal gas that is trapped at every collision, and then either leaves or takes this step, on 15 sites a nm².", "collisions_per_site_and_s_at_10_Pa": [8700.0, 7900.0, 7300.0], "log10_chance_per_collision": {"rev-vdW-DF2": [0.0, 0.0, 0.0], "r²SCAN+rVV10": [0.0, 0.0, 0.0], "optB88-vdW": [0.0, 0.0, 0.0], "RPBE": [-5.4, -5.4, -5.3], "range": [5.4, 5.4, 5.3], "range_without_RPBE": [0.0, 0.0, 0.0]}}}, "in_rev-vdW-DF2": {"apart": {"HMe-amd*": "N to 1 Si; C to 1 Co; N to 1 Co", "Me-amd*": "N to 1 Co; N to 1 Si", "H*": "H to 1 Co and 1 Si"}, "along_the_path": {"before": {"eV_against_the_top_on_the_structures_mesh": -0.32, "parting_N11–H12_Å": 1.03, "bonded": "N to 1 Si; N to 1 Co"}, "top": {"eV_against_the_top_on_the_structures_mesh": 0.0, "parting_N11–H12_Å": 1.38, "bonded": "N to 1 Si; N to 1 Co; H to 1 Co"}, "after": {"eV_against_the_top_on_the_structures_mesh": -0.68, "parting_N11–H12_Å": 2.29, "bonded": "N to 1 Si; N to 1 Co; H to 2 Co"}}, "at_the_top": {"bonds_to_the_slab_Å": {"N5–Si(s)": [1.88], "N11–Co(s)": [2.03], "H12–Co(s)": [1.65]}, "own_bonds_Å": {"C1–N5": 1.47, "N5–C6": 1.33, "C6–C7": 1.5, "C6–N11": 1.34, "N11–C13": 1.46}, "bader_charge_e": -0.41, "bader_charges_e": {"C1": 0.32, "N5": -1.37, "C6": 1.01, "C7": 0.02, "N11": -1.08, "C13": 0.33}, "work_function_eV": {"clean": 4.79, "with_it": 3.43}, "d_band_centre_of_the_bonded_atoms_when_clean_eV": -1.05, "largest_move_of_a_slab_atom_Å": 0.15, "wavenumbers_cm-1": "1141i 48 65 81 107 117 162 175 227 240 261 313 364 410 524 563 606 790 819 959 1005 1033 1085 1096 1115 1132 1165 1339 1352 1379 1390 1412 1413 1429 1433 1440 1456 1463 1518 2914 2919 2948 2983 2984 3007 3018 3029 3071", "structure_Å": "C1 0.00 0.00 2.66; H2 -0.96 -0.27 3.14; H3 0.24 -0.79 1.94; H4 0.80 0.02 3.42; N5 -0.11 1.27 1.95; C6 -0.28 2.40 2.65; C7 -0.40 2.39 4.14; H8 -0.79 1.43 4.50; H9 -1.06 3.18 4.49; H10 0.59 2.54 4.61; N11 -0.31 3.57 1.98; H12 0.59 3.52 0.95; C13 -0.34 4.83 2.71; H14 0.31 4.82 3.60; H15 -1.38 5.08 3.00; H16 0.01 5.63 2.04; Si(s) 0.21 1.36 0.10; Co(s) -0.75 3.60 -0.01"}}, "notes": ["No barrier was sought between the gas and its adsorbed state."], "run_times": ["a search for a fragment's poses with the learned potential PET-MAD (112 atoms): 1,833 s on 16 vCPUs (Intel Xeon).", "a search for a step's saddles with the learned potential PET-MAD (112 atoms): 1,790 s on 16 vCPUs (AMD EPYC).", "rev-vdW-DF2 search for a saddle and its ends in our DFT code, with the learned potential PET-MAD choosing the steps (112 atoms): 1,775 s on 16 vCPUs (Intel Xeon).", "rev-vdW-DF2 relaxation of a slab in our DFT code (96 atoms): 26 s on 16 vCPUs (AMD EPYC).", "rev-vdW-DF2 single point on a slab in our DFT code, with a search for lower electronic states, 3 runs (96 to 112 atoms): 18 to 602 s each on 16 vCPUs (AMD EPYC).", "r²SCAN+rVV10 single point on a slab in our DFT code, with a search for lower electronic states, 2 runs (96 to 112 atoms): 173 to 287 s each on 16 vCPUs (AMD EPYC).", "optB88-vdW single point on a slab in our DFT code, with a search for lower electronic states, 2 runs (96 to 112 atoms): 42 to 93 s each on 16 vCPUs (AMD EPYC, Intel Xeon).", "RPBE single point on a slab in our DFT code, with a search for lower electronic states, 2 runs (96 to 112 atoms): 36 to 229 s each on 16 vCPUs (AMD EPYC, Intel Xeon).", "searches for saddles and their ends with a learned potential, and not DFT (112 atoms): 22 s on one shared H100.", "rev-vdW-DF2 force constants of an adsorbate by finite differences in our DFT code, 3 runs (112 atoms): 581 to 1,604 s each on 16 vCPUs (AMD EPYC, Intel Xeon)."]}